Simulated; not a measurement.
{"formula": "InGa2Te3", "space_group": "C2/m", "property": "point defect", "of": {"defect": "In vacancy"}, "method": {"name": "r²SCAN+rVV10 supercell at one k-point, searched from several starting structures in PBEsol, corrected for its size, and set against HSE06's band edges", "program": "VASP 6.6.1, with our DFT code for the band edges and the permittivity, and pydefect 0.10.1 for the correction"}, "notes": ["Charges from +3 to −3 were calculated, in a supercell of 48 atoms whose images lie 10.9 Å apart. There, at one mean-value k-point, away from Γ, VASP relaxed 23 defect structures with PBEsol, and then, with r²SCAN+rVV10, the best at each charge that the defect held. A relaxation stops, often at its first step in the second functional, once it is predicted to gain under 4 meV more in the first or 8 meV in the second, and that gain is counted. One that runs out of steps may have up to 50 meV left. The size correction (after Kumagai and Oba) uses a static permittivity of 8.2 to 12.7 by axis.", "Two or more of the vacancy's holes can bond the anions around it in many ways, and the search began from few of those. In our tests on cations' vacancies a wider one lowered some states by over 1 eV, and changed the stable charges of 25 of 38, mostly by adding a positive one low in the gap. So at the charges that hold that many holes the energy may be too high, and a stable charge or a level may be missing or wrong.", "The remaining notes are on the crystal's structure and ground state.", "The gap in r²SCAN+rVV10 is typically 20 to 30% too narrow, by our tests."], "caution": "Some of these results are doubtful; see the notes after them.", "values": {"host_band_gap_eV": 1.61, "stable_charges": [0, -1, -3], "further_charges_may_be_stable": true, "transition_levels": [{"charges": "0/-1", "above_valence_band_eV": 0.07, "below_conduction_band_eV": 1.54, "kind": "probably a shallow acceptor"}, {"charges": "-1/-3", "above_valence_band_eV": 1.4, "below_conduction_band_eV": 0.22}], "formation_energy_with_fermi_level_at_valence_band_top_eV": {"+1": 1.79, "0": 1.77, "-1": 1.85, "-2": 3.27, "-3": 4.64}, "formation_energy_with_fermi_level_in_mid_gap_eV": 1.04, "growth_for_these_energies": {"favours_the_defect": "most", "chemical_potentials_from_elements_at_0_K_eV": {"In": -0.52}, "in_equilibrium_with": ["the phases into which the crystal would decompose, in its place", "solid InTe (structure by analogy)", "solid In₇Te₁₀ from the Materials Project"]}, "opposite_growth": {"chemical_potentials_from_elements_at_0_K_eV": {"In": -0.04}, "in_equilibrium_with": ["the phases into which the crystal would decompose, in its place", "elemental Ga", "solid GaTe from the Materials Project", "solid InTe (structure by analogy)"], "adds_to_formation_energy_eV": 0.48}, "unpaired_electrons": {"0": 1, "-1": 0, "-3": 0}, "capture_of_a_carrier": {"charge_before": -3, "captures": "hole", "zero_phonon_line_eV": 1.37, "relaxation_energy_eV": 0.33, "mean_phonon_energy_meV": 9, "huang_rhys_factor": 38.8, "classical_barrier_to_nonradiative_capture_eV": 0.8, "emission_peak_if_radiative_eV": 1.04, "emission_width_at_300_K_eV": 0.31}}, "structure": {"cell": {"a": 17.896, "b": 4.152, "c": 10.808, "beta": 105.94}, "sites": [["In", "4i", 0.1398, 0, 0.4216], ["Ga", "4i", 0.243, 0, 0.2928], ["Ga", "4i", 0.4387, 0, 0.9159], ["Te", "4i", 0.1509, 0, 0.0534], ["Te", "4i", 0.1604, 0, 0.6903], ["Te", "4i", 0.4665, 0, 0.6842]], "relaxed_in": "r²SCAN+rVV10", "starting_structure": "a calculated one, made by putting other elements into a structure from the Materials Project or the Crystallography Open Database and relaxing it with the learned potential PET-OMat"}, "ground_state": {"method": "r²SCAN+rVV10", "program": "our DFT code", "energy_above_hull_meV_per_atom": 18, "magnetic_order": "none"}, "notes_on_the_results": {"notes": ["Aligned by the mean electrostatic potential, HSE06's valence-band top lies 0.16 eV below r²SCAN+rVV10's, and its conduction-band bottom 0.22 eV above r²SCAN+rVV10's, whose gap is 1.23 eV with the supercell's settings. These values leave out spin–orbit coupling, which narrows the ground state's gap by 0.06 eV. Unless it is said below, a deep level stays put while those edges move, so its depth changes by that edge's shift.", "The level (−1/−3) takes more than one electron at once, but there the charge −2 lies 0.03 eV higher, so near that a negative U isn't shown. No positive state was found to be stable in the gap (though the crossing (+1/0) lies only 0.02 eV inside the valence band). At a charge of 0 the hole has a wide orbital made of the band's own states, so that hole's energy is counted from the valence-band top, and moves with it from r²SCAN to HSE06.", "At a charge of 0, with one unpaired electron and 44% of the atoms' spin on two Te, one Te atom nearby moves 1.3 Å towards the site, and then has 2 Ga at 2.69 to 2.73 Å and 1 In at 2.88 Å. At a charge of −1, one Te atom nearby moves 1.3 Å towards the site, and then has 2 Ga at 2.69 to 2.73 Å and 1 In at 2.85 Å. At a charge of −3, one Ga atom nearby moves 1.4 Å towards the site, and then has 6 Te at 3.06 to 3.64 Å and 2 Ga at 3.73 Å.", "At a charge of +1 it or the atoms near it can rearrange, but the best such structure that was found misses being stable by 0.02 eV where it comes nearest: one Te atom nearby moves 1.9 Å towards the site, and then has 2 Ga at 2.73 to 2.83 Å and 1 Te at 2.85 Å.", "These energies put the crystal 18 meV per atom above its competing phases of other formulas, which is within the functional's error, so it is taken as level with them, which narrows the chemical potentials' range or fixes them.", "At a charge of −3 the defect can capture a hole from the valence-band top, which frees 1.37 eV. The atoms then move, by 8.7 amu^½ Å in mass-weighted distance, and give 0.33 eV to phonons, so the emission peaks at 1.04 eV. By the forces that set off that motion, the phonons' mean energy is 9 meV, and so the Huang–Rhys factor is 39. That makes the band 0.13 eV wide at half its height in the cold, and 0.31 eV at 300 K. The two states' parabolas cross 0.80 eV up, which is the classical barrier to capture without light. Any error in HSE06's gap passes into these energies. This capture is at the level (−2/−3), 1.37 eV above the valence-band top and 0.25 eV below the conduction-band bottom. That isn't among the levels above, since the state at a charge of −2 misses being stable by 0.03 eV where it comes nearest. In that state, with one unpaired electron and 64% of the atoms' spin on one Ga and two Te, its nearest Ga (at first 2.60 Å away) moves about 0.9 Å inwards, and its 3 nearest Te (at first 2.83 Å away) move by 0.1 to 0.5 Å inwards. Stiff modes rule the phonons' mean energy, so the Huang–Rhys factor is a lower bound. In our tests in GaN, this method's emission peaks were 0.15 to 0.9 eV too low.", "That near the conduction-band bottom, and at so high a charge, (−1/−3) may not lie in the gap at all, given the error of the correction for the cell's size.", "With the Fermi level at the valence-band top, the formation energy is 2.97 eV at a charge of +3 and 2.23 eV at +2. By these runs those charges are never stable, and in a larger cell the defect may not keep them.", "With the Fermi level less than 0.07 eV below the conduction-band bottom its energy is below zero, so it would form until it had pushed the Fermi level back.", "The level (0/−1) is probably shallow, since nearly all of its depth is the correction for the cell's size. The size correction reaches 2.0 eV, so the energy at a charge of −3 is less sure. The level (−1/−3) lies inside r²SCAN's own conduction band, and would leave the gap if it moved with that edge to HSE06's. Only the nearest neighbours are listed, so longer bonds may be left out."], "on_the_method": {"known_error": "This sort of defect wasn't checked systematically, but donors' levels deeper than 0.1 eV were 0.4 eV from measured ones on average, and anion vacancies' 0.6 eV; formation energies were 0.5 eV off for Schottky and Frenkel pairs, nearly all in halides, and a like calculation of neutral oxygen vacancies was 0.8 eV off."}}, "run_times": {"this_property": ["Our DFT code, r²SCAN single point, 2 runs (12 atoms): 10 s (24 k-points) and 35 s (120 k-points) on 4 vCPUs (Intel Xeon).", "Our DFT code, r²SCAN single point with band energies, 4 runs (12 atoms, 24 k-points): from 15 s (bands at 12 k-points) to 30 s (bands at 41 k-points) on 4 vCPUs (Intel Xeon), summing to 86 s.", "Our DFT code, HSE06 single point with band energies (12 atoms, 60 k-points, bands at 6 k-points): 4.6 min on 32 vCPUs (Intel Xeon).", "Our DFT code, r²SCAN single point with band energies (12 atoms, 60 k-points, bands at 4 k-points): 15 s on 4 vCPUs (Intel Xeon 6975P-C).", "Our DFT code, r²SCAN DFPT Γ-point phonons, permittivity and Born charges with their ground state (12 atoms, 60 k-points, further k-points of its own for the field's response): 2.4 min on 16 vCPUs (AMD EPYC).", "pydefect, finite-size charge corrections, 29 runs: 2 to 3 s each on 4 vCPUs, summing to 60 s.", "Its runs, timed or not, include those on the perfect crystal, and any on an element, but not those behind its hull of competing phases."]}}